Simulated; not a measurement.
{"formula": "FePt3Cu", "space_group": "C2/c", "property": "magnetic ground state among collinear orders", "method": {"name": "r²SCAN", "program": "dft", "known_error": "On metals of V to Ni other than oxides and halides in our tests, it told rightly whether a magnet has a net moment or is an antiferromagnet in 82 of 96, made strong magnets' net moments 14% too large on average, and gave moments to 13 of 22 that have no magnetic order. Its competing phases and elements may have used any of our builds. Put on one zero, their energies agreed within 0.13 meV per atom in nine of ten, but about one magnetic run in fifty ended in another state."}, "notes": ["The moments are spins alone, and a site's is that within a sphere whose radius is about 0.4 of its atom's shortest bond.", "A label such as Pt1 counts that element's sites, in the structure's order.", "The values with spin–orbit coupling rest on a further run, with no atom moved and the spins started along c. All the others leave it out.", "Moments that are too large can reverse the polarisation's sign, as they do in iron.", "r²SCAN puts the magnetic metals Cr, Fe and Co too low in energy beside many of their compounds, so one that has been made can seem unstable, most of all where that element is among its competing phases.", "In our tests r²SCAN made most magnetic metals' net moments too large, a few by over half. A weak moment can be several times too large, and even a large one may not be real."], "caution": "Some of these results are doubtful; see the notes after them.", "values": {"magnetic_order": "ferromagnetic", "kind_of_order_is_decided_in_this_method": true, "net_moment_μB_per_formula_unit": 4.08, "magnetisation_T": 0.67, "site_moments_μB": {"Fe": 3.43, "Pt1": 0.25, "Pt2": 0.3, "Pt3": 0.2, "Cu": 0.04}, "spin_polarisation_at_fermi_level_percent": -39, "with_spin_orbit": {"sizes_of_spin_moments_μB": {"Fe": 3.41, "Pt": {"from": 0.19, "to": 0.3}}, "net_spin_moment_μB_per_formula_unit": 4.05}, "without_it_on_the_same_k_points": {"sizes_of_spin_moments_μB": {"Fe": 3.43, "Pt": {"from": 0.2, "to": 0.31}}, "net_spin_moment_μB_per_formula_unit": 4.1}, "list_of_orders": [{"order": "parallel spins", "energy_meV_per_magnetic_atom": 0}, {"order": "spins opposed in none of the Fe–Fe pairs at 3.92 Å, none at 4.57 Å and all at 4.80 Å", "energy_meV_per_magnetic_atom": 24}, {"order": "spins opposed in 1/4 of the Fe–Fe pairs at 3.92 Å, 1/4 at 4.57 Å and 1/4 at 4.80 Å", "energy_meV_per_magnetic_atom": 48}, {"order": "spins opposed in all of the Fe–Fe pairs at 3.92 Å, none at 4.57 Å and none at 4.80 Å", "energy_meV_per_magnetic_atom": 70}]}, "structure": {"cell": {"a": 4.574, "b": 14.027, "c": 4.569, "beta": 105.81}, "sites": [["Fe", "4e", 0, 0.1504, 0.25], ["Pt", "4e", 0, 0.5562, 0.25], ["Pt", "4e", 0, 0.7491, 0.25], ["Pt", "4e", 0, 0.9426, 0.25], ["Cu", "4e", 0, 0.3491, 0.25]], "relaxed_in": "r²SCAN", "starting_structure": "a calculated one from the Alexandria database"}, "ground_state": {"method": "r²SCAN", "program": "dft", "energy_above_hull_meV_per_atom": 52}, "notes_on_the_results": {"notes": ["By their coarse meshes of k-points, the list's energies can be several meV off.", "The polarisation is averaged over about 0.1 eV, and is negative since it favours the minority spin.", "This is the lowest state found from 13 collinear starts. The list's distances and energies, per Fe, are from rougher runs with fewer k-points, on the structure relaxed from parallel spins. With the two compared states relaxed and with the full k-points, the best other state lies 23 meV per Fe higher. The list leaves out further states, from +70 up."]}}